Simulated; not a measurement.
{"formula": "CuP2", "space_group": "P2_1/c", "property": "the band gap in LAK, TASK, mTASK or HLE17, semilocal stand-ins for a hybrid", "method": {"name": "a meta-GGA made for gaps, starting from the crystal as relaxed in r²SCAN", "program": "VASP 6.6.1", "settings": {"functional": "HLE17"}, "run_in": "HLE17", "in_general": "Each meta-GGA is self-consistent on the ground state's structure and magnetic order, without spin–orbit coupling. In our tests against measured gaps, mean errors for s–p semiconductors and wide-gap insulators were: TASK +0.1 and −0.5 eV, mTASK +0.4 and +0.5, LAK −0.2 and −2.4, HLE17 −0.3 and −1.7, and r²SCAN −0.6 and −2.5. All were low for oxides with empty d shells, and TASK averaged −0.7 in oxides and fluorides. VASP gives the levels, and our own scripts find the band edges. Any check in GPAW calls Libxc through a wrapper of our own for LAK and HLE17, and makes some of its PAW files afresh.", "caveats": ["HLE17's authors scaled its exchange and correlation empirically, partly to match semiconductors' measured band gaps, and this crystal may have been among those used."]}, "values": {"band_gap_in_HLE17_in_eV": 1.27, "excess_of_the_least_direct_gap_over_the_band_gap_in_HLE17_in_eV": 0.07}, "structure": {"cell": {"a": 5.769, "b": 4.793, "c": 7.506, "beta": 112.53}, "sites": [["Cu", "4e", 0.1459, 0.0398, 0.42], ["P", "4e", 0.2448, 0.7202, 0.6996], ["P", "4e", 0.4072, 0.1164, 0.0807]], "relaxed_in": "r²SCAN", "starting_structure": "a measured one from the Crystallography Open Database"}, "notes_on_the_results": {"notes": ["Band gap in HLE17, by VASP, on the structure that r²SCAN gave: 1.27 eV, indirect, from a point near k = (0.07, 0.34, −0.02) to a point near k = (0.06, 0, 0.2). The least direct gap is 1.34 eV, at a point near k = (0.01, 0, −0.2). Here k is in the reciprocal axes of the conventional cell.", "Band gap in r²SCAN itself, by our DFT code in the ground state: 1.00 eV, indirect, from a point near k = (0.02, 0, −0.23) to a point near k = (0.07, 0, 0.19)."]}, "run_times": {"this_calculation": ["VASP, HLE17 ground state and band-edge search (12 atoms, 48 k-points): 8.3 min on 16 vCPUs (AMD EPYC)."]}}